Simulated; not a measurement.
{"formula": "Na2CuAuTe2", "space_group": "P-6m2", "property": "plasma frequency and Fermi velocity", "method": {"name": "r²SCAN+rVV10", "program": "The DFT code and BoltzTraP2 26.3.1", "known_error": "In our tests on 28 metals, its plasma frequencies missed the measured ones by 13% in the median and were mostly too high, most of all in the magnets Fe and FeSn, at 1.7 and 2.6 times the measured."}, "notes": ["The remaining notes are on the crystal's structure and ground state.", "The ground state's two gaps alone don't show whether spin–orbit coupling has inverted the bands.", "r²SCAN+rVV10 puts Cu's and Ag's filled d levels too high, so such a compound's gap is typically 0.6 to 1.1 eV too narrow, and can close."], "caution": "Some of these results are doubtful; see the notes after them.", "structure": {"cell": {"a": 4.543, "c": 8.291}, "sites": [["Na", "2g", 0, 0, 0.2481], ["Cu", "1c", "1/3", "2/3", 0], ["Au", "1f", "2/3", "1/3", 0.5], ["Te", "1d", "1/3", "2/3", 0.5], ["Te", "1e", "2/3", "1/3", 0]], "relaxed_in": "r²SCAN+rVV10", "starting_structure": "a calculated one from the Open Quantum Materials Database"}, "values": {"plasma_frequency_eV": null, "rms_fermi_velocity_1e5_m_per_s": null, "resistivity_times_mean_free_path_1e-16_ohm_m2": null}, "ground_state": {"method": "r²SCAN+rVV10", "program": "dft", "energy_above_hull_meV_per_atom": 51, "magnetic_order": "none"}, "notes_on_the_results": {"notes": ["BoltzTraP2 interpolated the bands from 1848 irreducible k-points. The sums over the Fermi surface are at 300 K, without spin–orbit coupling. The plasma frequency is Drude's, unscreened. All electrons are taken to have one mean free path λ, which isn't calculated. Correlations that make electrons heavier are left out. The figures below failed a check, so they are only a guide, and aren't given as values.", "The plasma frequency is 0.58 eV in the ab plane and 0.03 along c, with a root mean square of 0.48. The root-mean-square velocity is 4.98 × 10⁵ m/s. On their own k-mesh, these sums have 0.009 states per eV and atom at the Fermi level.", "The resistivity times λ is 946 × 10⁻¹⁶ Ω m² in the ab plane and 64000 along c, with a harmonic mean of 1400. A product of over 999 isn't given as a value, since it is only rough, and the k-mesh's noise can make it far too low.", "With under 0.02 states per eV and atom at the Fermi level the sums are unsure, since the k-meshes may miss or misjudge such small pockets of carriers.", "A plasma frequency under 0.2 eV may be mostly the k-mesh's noise."]}, "run_times": {"this_property": ["r²SCAN+rVV10 single point with band energies, 2 runs (6 atoms, 405 k-points): 20 s (bands at 56 k-points) and 28 s (bands at 135 k-points) on 4 vCPUs (Intel Xeon).", "r²SCAN+rVV10 single point with band energies, 7 runs (6 atoms, 405 k-points): from 15 s (bands at 320 k-points) to 70 s (bands at 1,848 k-points) on 16 vCPUs (Intel Xeon), summing to 3.1 min.", "BoltzTraP2, band interpolation and Boltzmann transport, 5 runs (6 atoms, 4 bands): from 4 s (56 irreducible k-points) to 26 s (1,848 irreducible k-points) on 4 vCPUs, summing to 46 s.", "Together these used 56 vCPU-minutes."]}}